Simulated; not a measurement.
{"kind": "a ferroelectric domain wall in a random alloy", "material": "Al₀.₉₁₇Sc₀.₀₈₃N", "phase": "wurtzite (P6₃mc), whose non-polar parent has flat hexagonal layers. That phase is assumed, and needn't be the stable one, nor switch in practice", "condition": "on its own relaxed lattice", "wall": "180° wall on (21-30), an IDB* with a kink every 2½ cells, whose step moves those kinks", "method": "Plane-wave PAW DFT at 0 K, with no applied field and no zero-point energy, in the DFT code, whose builds are named with the runs below. The main method is r²SCAN+rVV10, on whose forces the structures were relaxed. The periodic cell has 216 sites and two walls, and is 28 Å long. It holds one random arrangement (number 1), with the guests spread evenly over the planes, and its lattice is the single domain's, relaxed in the host's shape. The wall's energy is the mean of four walls, from two cells in which the domains have changed places, so that the alloy's local preference for either domain cancels. One wall was then put at four places, 1.0 Å apart, which climbing elastic bands join. The learned potential PET-MAD proposed starts and steps. It relaxed 6 shaken copies of each single domain, 11 of each place of the wall and several starting paths for each band, and DFT tried the lowest. A copy of a single domain in which a row had reversed wasn't counted, though in a rich alloy one can be lower. The values in r²SCAN, PBEsol, LDA and HSE06 are single points on the main method's structures, stretched as each one's lattice of the pure host is, which tend to agree better than separate relaxations would. In a rich alloy the pure host's stretch leaves the other methods under stress. The DFT code's energies are on a shifted 2×2×1 k-mesh, at a cutoff of 540 eV (510 in HSE06). Its search for lower electronic states was on for each of those points, which were closed shells, without spin. Each step reverses only two columns, so its barrier goes by the few cations in those, and no mean is given.", "numerical_checks": "One arrangement in a small cell is only a sample. Along one series of AlScN the wall's energy strayed from a smooth trend by up to about 20%. Barriers hold only for the cell that is named, since in AlN eight lone defects' effects on one changed by 100% of their mean size, on average, in a cell of twice the area.", "series": ["The 180° wall on (21-30), an IDB* with a kink every 2½ cells, whose step moves those kinks, in AlN alloyed with Sc, in arrangement 1, changing the share of its Al that is replaced", "The 180° wall on (21-30), an IDB* with a kink every 2½ cells, whose step moves those kinks, in AlN with about 8% of its Al replaced, in arrangement 1, changing the guests"], "lab_check": "No measured barrier or binding energy was found, nor any directly measured wall energy, so those are unchecked. The main method met five of six marks on walls' structure and gap, which were set beforehand. At GaN's (10-10) wall one domain's Ga layers lie 7.5 pm along c from the other's N layers, against a measured 8 ± 1 (7% less), and the wall expands by 4.7 pm, against 0 ± 4, which is the miss (1.7% of the planes' spacing; Labat et al., doi:10.1021/acsnano.5b03857). That plane is lower than (11-20), as is seen. The gap there is unchanged within 0.4%, where luminescence suggests a fall of 0.55% (arXiv:1607.04036). That met its mark only barely, so small changes of a gap shouldn't be trusted. In GaN with 31% Sc, the steps between facing columns are 2% larger for the metals, and 15% smaller for N, than those imaged in a film that its authors modelled at that share (arXiv:2312.08645).", "wall_energy_mJ_per_m2": {"r²SCAN+rVV10": 259, "r²SCAN": 247, "PBEsol": 248, "LDA": 261, "HSE06": 247}, "agreement": "The methods agree on the sign of the wall's energy, and span 5% of the largest value.", "frame": "The wall lies in the xy plane, with the domain A above it and B below, and a step moves it upwards, so that B grows. From the non-polar parent, A's cations are shifted against its anions towards +x, and B's towards −x, and at a 90° wall both towards +z as well. A row is a line of atoms along x.", "steps": [{"band": 1, "cations_in_the_rows_that_reverse": {"Al": 3, "Sc": 1}, "barrier_upwards_and_downwards_eV": {"r²SCAN+rVV10": [0.924, 0.846], "r²SCAN": [0.934, 0.856], "PBEsol": [0.837, 0.778], "LDA": [0.867, 0.806], "HSE06": [0.917, 0.842]}}, {"band": 2, "cations_in_the_rows_that_reverse": {"Al": 3, "Sc": 1}, "barrier_upwards_and_downwards_eV": {"r²SCAN+rVV10": [0.752, 0.85], "r²SCAN": [0.76, 0.858], "PBEsol": [0.696, 0.777], "LDA": [0.719, 0.8], "HSE06": [0.745, 0.845]}}, {"band": 3, "cations_in_the_rows_that_reverse": {"Al": 4}, "barrier_upwards_and_downwards_eV": {"r²SCAN+rVV10": [1.126, 0.999], "r²SCAN": [1.117, 0.997], "PBEsol": [1.023, 0.896], "LDA": [1.071, 0.938], "HSE06": [1.094, 0.969]}}], "in_r²SCAN+rVV10": {"lattice_Å": {"a": 3.139, "c": 4.996}, "shift_between_the_domains_as_a_share_of_the_pure_host's": 0.99, "wall's_area_in_the_cell_Å2": 83.0, "pure_host's_wall_energy_mJ_per_m2": 292, "bonds_and_charges": {"about": "An ion's neighbours are the counter-ions within 1.27 times the mean of its three shortest bonds.", "in_a_single_domain": {"Al": {"ions_by_number_of_neighbours": {"4": 99}, "shortest_mean_longest_bond_Å": [1.842, 1.895, 1.956], "least_and_most_Bader_charge": [2.5, 2.5]}, "N": {"least_and_most_Bader_charge": [-2.5, -2.16]}, "Sc": {"ions_by_number_of_neighbours": {"4": 9}, "shortest_mean_longest_bond_Å": [2.011, 2.053, 2.095], "least_and_most_Bader_charge": [1.88, 1.9]}}, "within_2.9_Å_of_the_walls": {"Al": {"ions_by_number_of_neighbours": {"4": 43}, "shortest_mean_longest_bond_Å": [1.824, 1.89, 1.985], "least_and_most_Bader_charge": [2.5, 2.5]}, "N": {"least_and_most_Bader_charge": [-2.51, -2.15]}, "Sc": {"ions_by_number_of_neighbours": {"4": 5}, "shortest_mean_longest_bond_Å": [1.997, 2.05, 2.13], "least_and_most_Bader_charge": [1.88, 1.89]}}}}, "gap_on_the_k-mesh,_which_misses_Γ,_in_a_single_domain_and_with_the_walls_eV": {"r²SCAN+rVV10": [4.81, 4.67], "HSE06": [5.71, 5.6]}, "structure_in_r²SCAN+rVV10": {"about": "The atoms within 2.9 Å of the plane where the domains were joined, in Å.", "cell": [[9.992, 0.0, 0.0], [0.0, 8.306, 0.0], [0.002, 2.942, 27.829]], "atoms": ["Al -0.405 2.368 -2.758", "N 2.672 2.352 -2.819", "Al 4.574 2.371 -2.839", "N 7.697 2.381 -2.779", "Al 2.073 4.089 -2.461", "N 0.168 4.146 -2.421", "Al 7.075 4.131 -2.409", "N 5.185 4.128 -2.432", "Al -0.467 7.721 -1.721", "N 2.779 7.858 -1.772", "Al 4.634 7.727 -1.807", "N 7.630 7.706 -1.751", "Al 2.102 1.219 -1.442", "N 0.174 1.174 -1.408", "Al 7.103 1.180 -1.463", "N 5.217 1.157 -1.601", "Al -0.434 4.767 -0.732", "N 2.681 4.606 -0.787", "Al 4.589 4.759 -0.751", "N 7.628 4.747 -0.724", "Sc 2.179 6.534 -0.380", "N 0.059 6.530 -0.365", "Al 7.077 6.506 -0.407", "N 5.108 6.540 -0.392", "Al 0.271 1.788 0.387", "N 2.255 1.762 0.379", "Sc 5.101 1.756 0.354", "N 7.216 1.764 0.336", "Al 2.748 3.523 0.730", "N -0.322 3.534 0.705", "Al 7.745 3.513 0.711", "N 4.661 3.686 0.779", "Al 0.179 7.148 1.427", "N 2.061 7.244 1.498", "Al 5.278 7.091 1.449", "N 7.202 7.121 1.369", "Al 2.731 0.605 1.815", "N -0.343 0.620 1.743", "Al 7.754 0.591 1.698", "N 4.607 0.467 1.878", "Al 0.218 4.113 2.414", "N 2.092 3.996 2.407", "Al 5.299 4.153 2.455", "N 7.200 4.141 2.416", "Sc 2.704 5.909 2.836", "N -0.309 5.919 2.785", "Al 7.757 5.938 2.727", "N 4.771 5.910 2.803"]}, "run_times": ["r²SCAN+rVV10 relaxation of the unit cell, with starts or steps proposed by the learned potential PET-MAD, and its Berry phases (4 atoms): 26 s on 8 vCPUs (AMD EPYC).", "r²SCAN+rVV10 relaxations and elastic bands of a clean wall in the DFT code, with starts or steps proposed by the learned potential PET-MAD (108 atoms): 710 s on 8 vCPUs (AMD EPYC).", "r²SCAN+rVV10 single points, with a search for lower electronic states (108 atoms): 142 s on 8 vCPUs (AMD EPYC).", "r²SCAN+rVV10 relaxations of the alloy's two single domains, in the DFT code, with starts or steps proposed by the learned potential PET-MAD (216 atoms): 304 s on 8 vCPUs (AMD EPYC).", "r²SCAN+rVV10 relaxations of the alloy with the wall at one place, in the DFT code, with starts or steps proposed by the learned potential PET-MAD, 5 runs (216 atoms): 157 to 266 s each on 8 vCPUs (AMD EPYC).", "r²SCAN+rVV10 elastic bands of one step of the wall, in the DFT code, with starts or steps proposed by the learned potential PET-MAD, 3 runs (216 atoms): 916 to 1,455 s each on 8 vCPUs (AMD EPYC).", "r²SCAN+rVV10 single points, with a search for lower electronic states (216 atoms): 825 s on 16 vCPUs (AMD EPYC).", "r²SCAN relaxation of the unit cell, with starts or steps proposed by the learned potential PET-MAD, and its Berry phases (4 atoms): 22 s on 8 vCPUs (AMD EPYC).", "r²SCAN single points, with a search for lower electronic states (216 atoms): 643 s on 16 vCPUs (AMD EPYC).", "PBEsol relaxation of the unit cell, with starts or steps proposed by the learned potential PET-MAD, and its Berry phases (4 atoms): 20 s on 8 vCPUs (AMD EPYC).", "PBEsol single points, with a search for lower electronic states (216 atoms): 280 s on 8 vCPUs (AMD EPYC).", "LDA relaxation of the unit cell, with starts or steps proposed by the learned potential PET-MAD, and its Berry phases (4 atoms): 17 s on 8 vCPUs (AMD EPYC).", "LDA single points, with a search for lower electronic states (216 atoms): 281 s on 8 vCPUs (AMD EPYC).", "HSE06 relaxation of the unit cell, with starts or steps proposed by the learned potential PET-MAD (4 atoms): 19 s on 8 vCPUs (AMD EPYC).", "HSE06 single points, with a search for lower electronic states (216 atoms): 116 s on one H200."]}